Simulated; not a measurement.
{"formula": "NiRhCu14", "space_group": "Amm2", "property": "electric field gradients and quadrupole couplings", "method": {"name": "r²SCAN", "program": "dft", "known_error": "In our tests on 74 crystals, 83 quadrupole couplings of various elements lay typically 10% from the measured ones, and within 25% four times in five, though small ones can be far off."}, "caution": "Some of these results are doubtful; see the notes after them.", "values": {"sites": null}, "structure": {"cell": {"a": 8.294, "b": 5.079, "c": 8.78}, "sites": [["Ni", "2a", 0, 0, 0], ["Rh", "2a", 0, 0, 0.4983], ["Cu", "2b", 0.5, 0, 0.1638], ["Cu", "2b", 0.5, 0, 0.6645], ["Cu", "4c", 0.248, 0, 0.831], ["Cu", "4c", 0.2535, 0, 0.3295], ["Cu", "4d", 0, 0.2485, 0.2477], ["Cu", "4e", 0.5, 0.2486, 0.913], ["Cu", "8f", 0.2523, 0.2476, 0.0806]], "relaxed_in": "r²SCAN", "starting_structure": "a calculated one from the Alexandria database"}, "ground_state": {"method": "r²SCAN", "program": "dft", "energy_above_hull_meV_per_atom": 19, "magnetic_order": "none"}, "notes_on_the_results": {"notes": ["The gradients are for atoms at rest. Vzz is the tensor's principal value of largest size, in 10²¹ V/m², and η its asymmetry. C_Q is the size of eQVzz/h, for ⁶³Cu, which has spin 3/2 and Q = −220 mb (Stone, IAEA, INDC(NDS)-0833, 2021). A site's number counts its element's sites in the structure's order. None is given as a value, since a gradient at Cu didn't settle.", "At Cu1, Vzz = −0.72 along a and η = 0.43, so ⁶³Cu has C_Q = 3.81 MHz and its NQR line at 1.97 MHz. A coarser mesh of k-points changes it by 25%.", "The gradient at Cu2 didn't settle, since its Vzz of about +0.35 changes by 0.20 on a coarser mesh of k-points.", "At Cu3, Vzz = −0.78 along its bonds to Cu and Ni and η = 0.12, so ⁶³Cu has C_Q = 4.13 MHz and its NQR line at 2.07 MHz. A coarser mesh of k-points changes it by 13%.", "At Cu4, Vzz = −1.60 along its bonds to Cu and Rh and η = 0.10, so ⁶³Cu has C_Q = 8.49 MHz and its NQR line at 4.25 MHz. A coarser mesh of k-points changes it by 8%.", "At Cu5, Vzz = −1.82 towards a neighbouring Rh and η = 0.00, so ⁶³Cu has C_Q = 9.69 MHz and its NQR line at 4.85 MHz. A coarser mesh of k-points changes it by 7%.", "The gradient at Cu6 didn't settle, since its Vzz of about −0.24 changes by 0.16 on a coarser mesh of k-points.", "At Cu7, Vzz = −1.34 at 12° to its shortest bond (to Cu) and η = 0.23, so ⁶³Cu has C_Q = 7.12 MHz and its NQR line at 3.59 MHz. A coarser mesh of k-points changes it by 8%.", "By Löwdin's projections, Cu4's d orbitals hold 9.79 electrons, and dxy + dx²−y² − (dxz + dyz)/2 − dz² is +0.02, with z along the axis of Vzz; Cu5's d orbitals hold 9.76 electrons, and dxy + dx²−y² − (dxz + dyz)/2 − dz² is +0.04, with z along the axis of Vzz; Cu7's d orbitals hold 9.78 electrons, and dxy + dx²−y² − (dxz + dyz)/2 − dz² is +0.02, with z along the axis of Vzz. These counts move charge from anions to cations, so they compare only between sites with like neighbours, and to about 0.03 electron. A positive imbalance makes Vzz more positive, but uneven p orbitals, which aren't counted, often outweigh it.", "Vzz at other sites: Ni +1.01, Rh +0.69. Vzz at Rh is unsure, since it changes much with the k-points.", "At another element's site that isn't called unsure, a coarser mesh of k-points may change the gradient by up to a quarter, or by 0.04 × 10²¹ V/m² where it is small."]}, "run_times": {"this_property": ["r²SCAN single point with electric field gradients, 2 runs (16 atoms): 31 s (500 k-points) and 2.1 min (1,024 k-points) on 16 vCPUs.", "r²SCAN single point (16 atoms, 1,200 k-points): 2.9 min on 16 vCPUs (Intel Xeon).", "Together these used 89 vCPU-minutes."]}}